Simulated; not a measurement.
{"formula": "K4Nd3TbSe8", "space_group": "R-3m", "property": "relaxed structure and formation energy", "method": {"name": "r²SCAN+rVV10", "program": "our DFT code"}, "notes": ["A learned potential took the relaxation's first steps, and DFT finished it. No distortion of lower symmetry was looked for, except any that an order of spins or orbitals brings, so the crystal may be unstable against one.", "The hull is built from a list of measured and predicted phases of these elements, in the same method. Most of those were relaxed by a learned potential and then loosely by DFT, which in a few left the potential's cell as it was.", "A label such as K1 counts that element's sites, in the structure's order.", "The formation energy is relative to bcc K, double hcp Nd, hcp Tb (taken without spin, though weak 5d moments would lower that metal by about 20 meV per atom in r²SCAN with 4f frozen) and trigonal Se.", "Our list of phases has no other structure of this formula, so none was compared.", "Nd and Tb are calculated as trivalent, with their 4f electrons held in the core, so those moments and levels are left out. Their PAW files are pslibrary's, regenerated with an added f projector that was set by agreement with VASP.", "Holding 4f in the core leaves false steps in formation energy from one lanthanide to the next. The energy above the hull mostly cancels these steps. A frozen 4f shell overstates the lanthanides' contraction. In our r²SCAN tests against measured cells, insulators' volumes were typically 2% too large with Pr or Nd and 1 to 2% too small with Dy to Tm, against 0.5% too large with Y, La or Lu.", "The gap in r²SCAN+rVV10 is usually too narrow, but the 4f levels that are left out, above all Pr's and Tb's, can really lie inside a wide gap, and make the real one narrower still."], "caution": "Some of these results are doubtful; see the notes after them.", "values": {"formation_energy_eV_per_atom": -2.039, "energy_above_hull_meV_per_atom": 2, "band_gap_eV": 2.14, "density_g_per_cm3": 4.77, "volume_Å3_per_atom": 30.02, "magnetic_order_without_4f_moments": "none", "dimensions_of_bonding": 3, "is_polar": false, "nearest_neighbours_Å": {"Tb–Se": 2.91, "Nd–Se": 2.96, "K–Se": 3.28}, "neighbours": {"K1": "6 Se at 3.33 Å [KSe₆ octahedron, angles 82 to 98°]", "K2": "6 Se at 3.28 Å [KSe₆ octahedron, angles 80 to 100°]", "Nd": "6 Se (2 at 2.96 and 4 at 2.97 Å) [NdSe₆ octahedron, angles 85 to 95°]", "Tb": "6 Se at 2.91 Å [TbSe₆ octahedron]", "Se1": "3 Nd at 2.96 Å and 3 K at 3.28 Å", "Se2": "1 Tb at 2.91 Å, 2 Nd at 2.97 Å and 3 K (2 at 3.28 and 1 at 3.33 Å)"}, "lowest_mixture_of_other_formulas": [{"formula": "KNdSe2", "space_group": "R-3m", "share_of_atoms": 0.75, "formation_energy_eV_per_atom": -2.036, "structure_is_by_analogy": true}, {"formula": "KTbSe2", "space_group": "R-3m", "share_of_atoms": 0.25, "formation_energy_eV_per_atom": -2.06, "structure_is_by_analogy": true}], "energy_above_that_mixture_meV_per_atom": 2}, "structure": {"cell": {"a": 8.56, "c": 22.706}, "sites": [["K", "3a", 0, 0, 0], ["K", "9e", 0.5, 0, 0], ["Nd", "9d", 0.5, 0, 0.5], ["Tb", "3b", 0, 0, 0.5], ["Se", "6c", 0, 0, 0.2385], ["Se", "18h", 0.1634, 0.8366, 0.5707]], "relaxed_in": "r²SCAN+rVV10", "before_relaxation": {"source": "a calculated one from the Alexandria database", "space_group": "R-3m", "cell": {"a": 8.642, "c": 23.114}, "sites": [["K", "3a", 0, 0, 0], ["K", "9e", 0.5, 0, 0], ["Nd", "9d", 0.5, 0, 0.5], ["Tb", "3b", 0, 0, 0.5], ["Se", "6c", 0, 0, 0.2373], ["Se", "18h", 0.1636, 0.8364, 0.5696]]}}, "notes_on_the_results": {"notes": ["Through its 6 Se, Nd shares edges with 4 Nd and 2 Tb. Through its 6 Se, Tb shares edges with 6 Nd. That count leaves out K.", "No moments survive from a start with parallel spins.", "Whether the band gap is direct is left open, since the calculated cell is nearly 4 copies of a smaller one, whose bands it folds together."], "on_the_method": {"known_error": "On compounds with a large volume per atom in our tests, it missed measured formation enthalpies by 0.06 eV per atom and volumes by 1.7% on average. Its competing phases and elements may have used any of our builds. Put on one zero, their energies agreed within 0.13 meV per atom in nine of ten, but about one magnetic run in fifty ended in another state."}}, "run_times": {"relaxation_and_ground_state": ["The learned potential PET-OMat, first guess at the structure, which DFT may not use (16 atoms): 7 s on 4 vCPUs (AMD EPYC).", "Our DFT code, r²SCAN+rVV10 single point (16 atoms, 25 k-points, spin-polarised): 35 s on 4 vCPUs (Intel Xeon).", "Our DFT code, r²SCAN+rVV10 single point (16 atoms, 108 k-points): 11 s on 16 vCPUs (Intel Xeon).", "Our DFT code, r²SCAN+rVV10 relaxation (16 atoms, 25 k-points, 5 steps): 12 s on 16 vCPUs (Intel Xeon).", "Our DFT code, r²SCAN+rVV10 single point with band energies (16 atoms, 25 k-points, bands at 35 k-points): 24 s on 16 vCPUs (Intel Xeon).", "Our DFT code, r²SCAN+rVV10 single point with band energies (16 atoms, 25 k-points, bands at 3 k-points): 20 s on 4 vCPUs (Intel Xeon).", "Together these used 17 vCPU-minutes."]}}